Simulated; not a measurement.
{"material": "YCu₂ on ZnO(10-10)", "family": "contacts to zinc oxide and gallium oxide", "design": {"semiconductor": "ZnO", "face": "(10-10)", "contact": "YCu2"}, "name": "YCu₂ on ZnO(10-10)", "semiconductor": "ZnO", "semiconductor_face": "(10-10)", "contact": "YCu2", "contact_structure": "relaxed from COD 2310298", "contact_space_group": "Imma", "spin": "none, so any magnetic order is left out", "terminating_element": null, "segregated_element": null, "method": "Periodic cells of alternating semiconductor and contact, each with two interfaces and its own orientation of the contact, which takes the strain. The learned potential PET-MAD chose each cell's endings and arrangement. Our DFT code then relaxed all but the semiconductor's middle in r²SCAN (PAW, 480 eV). A barrier joins r²SCAN's Fermi level to the bulk's HSE06 band edges through the electrostatic potential in that middle, with spin–orbit coupling in the valence edge. It and the interface energy are means of the cell's two interfaces. The interface energy is against the bulk semiconductor and the strained contact, whose strain energy is the learned potential's, at the chemical potentials given, which are in the middle of any range that is left free, and against the pure element for any added atoms. That with no reservoir has each cell at the potentials that favour it least, of those that the two crystals allow. A relaxation has settled once its forces are under 0.12 eV/Å and the next step promises under 0.03 eV, or once they are under 0.35 eV/Å and two steps have gained under 0.03 eV.", "check_against_measurements": {"summary": "This method failed its comparison with measurements on such contacts. Against published electron barriers of 28 contacts on ZnO and β-Ga₂O₃, it was 0.57 eV off (root mean square), and 0.28 eV too low on average. The difference between two contacts was 0.75 eV off, which is worse than the 0.25 eV of predicting none, as it makes barriers vary with the metal far more than measured ones do. Compounds and interface energies are unchecked. That comparison came before the search was made to favour stoichiometric faces, and a rerun of most of its cases was still worse than predicting none. The calculated gaps of ZnO and β-Ga₂O₃ are only 2.50 and 4.19 eV, against a measured 3.35 (as quoted in Allen's thesis, University of Canterbury, 2008) and 4.88 (as quoted by Mock et al., Physical Review B 96, 245205, 2017), so hole barriers are probably too low. So these values are this method's, and aren't known to be a real contact's.", "properties": {}}, "notes": ["every interface is clean and at 0 K; the search lets the outer 3 to 4 Å of each crystal mix, which for a reactive metal can take up most or all of the contact, as that may be only 11 Å thick", "the search is short and can miss the lowest arrangement, and the barriers have no image lowering or band bending", "the k-mesh is shifted to leave out the zone's centre, so states at a band's very edge aren't sampled; a negative barrier means that the Fermi level lies in the band, and its size is rough", "VASP supplied the band edges' small steps from the k-mesh to the true extrema, and the spin–orbit shift", "in choosing the cells, any more or less O than a stoichiometric face has was priced at whichever end of the semiconductor's range of chemical potentials favours it least"], "caution": "Some of these results are doubtful; see the notes after them.", "electron_barrier_eV": -0.38, "hole_barrier_eV": 2.87, "hse06_band_gap_eV": 2.5, "interface_energy_J_per_m2": -1.46, "interface_energy_with_no_reservoir_J_per_m2": -1.14, "values_are": "means over the cells", "cells_without_a_result": 0, "barrier_standard_error_eV": 0.27, "barrier_standard_error_is": "from the 0.27 eV by which such a contact's cells usually scatter", "chemical_potentials_against_the_elements_eV": {"Zn": -1.64, "O": -1.64, "Y": -0.39, "Cu": -0.19}, "cells": [{"contact_face": "(011)", "contact_strains_percent": [4.8, 1.2], "area_angstrom2": 67.7, "formula": "Cu30O72Y22Zn72", "electron_barrier_eV": -0.38, "hole_barrier_eV": 2.87, "interface_energy_J_per_m2": -1.46, "rough_electron_barriers_at_the_semiconductors_upper_and_lower_faces_from_the_field_in_its_middle_eV": [-0.12, -0.63], "k_mesh": [4, 4, 1], "largest_force_eV_per_angstrom": 0.071, "relaxation_settled": true, "thickest_mixed_layer_angstrom": 3.3, "contact_atoms": 52, "contact_atoms_over_3.6_angstrom_from_the_semiconductors": 20, "structure_from_the_learned_potential": {"lattice_angstrom": [[6.478, 5.226, 0.0], [-6.478, 5.226, 0.0], [0.06, -0.346, 40.347]], "species": ["Cu", "Cu", "Cu", "Y", "Y", "Y", "Cu", "Cu", "Cu", "Cu", "Zn", "Zn", "Cu", "Cu", "Zn", "Zn", "Y", "Y", "O", "O", "O", "O", "Y", "Y", "Y", "O", "O", "O", "Zn", "O", "Zn", "Zn", "Zn", "O", "O", "Zn", "O", "O", "Zn", "Zn", "Zn", "O", "Zn", "Zn", "Zn", "Zn", "O", "O", "O", "O", "O", "O", "O", "Zn", "Zn", "Zn", "Zn", "Zn", "O", "Zn", "O", "Zn", "O", "Zn", "O", "Zn", "O", "Zn", "O", "Zn", "O", "Zn", "O", "Zn", "O", "Zn", "O", "Zn", "O", "Zn", "O", "Zn", "O", "Zn", "O", "Zn", "O", "Zn", "O", "Zn", "O", "Zn", "O", "Zn", "O", "Zn", "O", "Zn", "O", "Zn", "O", "Zn", "O", "Zn", "O", "Zn", "O", "Zn", "O", "Zn", "O", "Zn", "O", "Zn", "O", "Zn", "O", "Zn", "O", "Zn", "O", "Zn", "Zn", "Zn", "Zn", "O", "O", "O", "O", "O", "Zn", "Zn", "Zn", "Zn", "O", "O", "O", "Zn", "Zn", "Zn", "Zn", "O", "O", "O", "O", "O", "O", "Zn", "O", "O", "Zn", "Zn", "Zn", "Y", "Zn", "Zn", "O", "O", "O", "O", "Zn", "Zn", "Y", "Y", "Y", "Y", "Cu", "Cu", "Cu", "Cu", "Cu", "Y", "Y", "Y", "Cu", "Cu", "Cu", "Cu", "Cu", "Cu", "Cu", "Cu", "Cu", "Cu", "Y", "Y", "Y", "Y", "Y", "Y", "Cu", "Cu", "Cu", "Cu", "Cu", "Cu"], "cartesian_positions_angstrom": [[-5.519, 5.544, -17.48], [-1.087, 5.551, -17.513], [3.196, 4.969, -16.561], [0.724, 3.009, -16.486], [-3.263, 2.995, -16.573], [-0.831, 8.171, -16.446], [5.278, 6.019, -15.819], [1.13, 6.057, -15.77], [-3.251, 6.236, -16.057], [-1.068, 5.18, -15.23], [-5.446, 5.337, -15.131], [3.177, 3.202, -14.786], [-1.212, 2.863, -14.403], [1.207, 8.182, -14.391], [0.827, 4.181, -13.815], [-0.934, 9.358, -13.796], [3.218, 6.024, -13.629], [-3.137, 4.786, -13.351], [1.602, 5.47, -12.154], [4.836, 5.47, -12.146], [-4.633, 6.013, -12.069], [-1.809, 6.033, -12.031], [0.185, 7.06, -11.99], [-0.182, 1.795, -11.992], [-3.24, 7.753, -11.906], [-1.468, 2.993, -10.424], [1.465, 8.221, -10.417], [1.676, 2.987, -10.3], [-4.827, 4.965, -10.334], [-1.685, 8.219, -10.288], [-1.64, 4.963, -10.3], [4.803, 4.97, -10.214], [1.66, 4.968, -10.222], [0.011, 0.516, -9.494], [-0.008, 5.741, -9.469], [3.236, 7.694, -9.511], [3.231, 5.717, -9.352], [-3.241, 5.631, -9.35], [-0.036, 7.723, -9.172], [0.029, 2.498, -9.178], [-3.244, 7.565, -9.068], [-3.239, 3.109, -7.619], [0.006, 10.415, -7.476], [-0.007, 5.186, -7.463], [-3.24, 5.069, -7.42], [3.236, 5.192, -7.424], [-0.012, 8.439, -7.43], [0.012, 3.209, -7.434], [3.237, 3.204, -7.399], [-1.63, 5.806, -6.574], [-4.851, 5.806, -6.576], [4.876, 5.821, -6.573], [1.601, 5.823, -6.567], [1.656, 7.797, -6.535], [-1.657, 2.57, -6.535], [-1.616, 7.781, -6.455], [1.614, 2.554, -6.454], [1.618, 5.236, -4.64], [1.618, 3.257, -4.667], [-1.618, 5.215, -4.635], [-1.625, 3.238, -4.714], [4.859, 5.236, -4.643], [-1.618, 8.484, -4.667], [-4.86, 5.216, -4.636], [1.626, 8.464, -4.714], [0.0, 2.62, -3.74], [0.0, 0.64, -3.74], [-3.239, 2.62, -3.74], [3.239, 5.866, -3.74], [3.239, 2.62, -3.74], [-3.239, 5.866, -3.74], [0.0, 7.846, -3.74], [0.0, 5.866, -3.74], [3.239, 5.233, -1.87], [3.239, 3.253, -1.87], [0.0, 5.233, -1.87], [0.0, 3.253, -1.87], [0.0, 0.008, -1.87], [0.0, 8.479, -1.87], [-3.239, 5.233, -1.87], [-3.239, 3.253, -1.87], [1.619, 2.62, -0.935], [-4.858, 5.866, -0.935], [-1.619, 2.62, -0.935], [4.858, 5.866, -0.935], [-1.619, 7.846, -0.935], [-1.619, 5.866, -0.935], [1.619, 7.846, -0.935], [1.619, 5.866, -0.935], [4.858, 5.233, 0.935], [-1.619, 8.479, 0.935], [1.619, 5.233, 0.935], [1.619, 3.253, 0.935], [-4.858, 5.233, 0.935], [1.619, 8.479, 0.935], [-1.619, 5.233, 0.935], [-1.619, 3.253, 0.935], [3.239, 2.62, 1.87], [-3.239, 5.866, 1.87], [0.0, 2.62, 1.87], [0.0, 0.64, 1.87], [0.0, 7.846, 1.87], [0.0, 5.866, 1.87], [-3.239, 2.62, 1.87], [3.239, 5.866, 1.87], [0.0, 0.008, 3.74], [0.0, 8.479, 3.74], [3.239, 5.233, 3.74], [3.239, 3.253, 3.74], [-3.239, 5.233, 3.74], [-3.239, 3.253, 3.74], [0.0, 5.233, 3.74], [0.0, 3.253, 3.74], [-1.621, 7.856, 4.661], [-1.612, 5.875, 4.651], [1.621, 2.63, 4.661], [-4.866, 5.875, 4.651], [1.615, 7.834, 4.646], [1.62, 5.856, 4.7], [-1.615, 2.608, 4.646], [4.857, 5.856, 4.7], [-4.908, 5.189, 6.459], [-1.569, 5.189, 6.459], [4.872, 5.211, 6.542], [1.607, 5.212, 6.542], [-1.611, 8.461, 6.565], [1.614, 3.236, 6.565], [-1.597, 3.209, 6.563], [1.602, 8.435, 6.563], [-3.239, 5.894, 7.261], [-3.238, 7.866, 7.472], [3.241, 7.761, 7.397], [-0.018, 7.794, 7.482], [0.022, 2.569, 7.482], [3.239, 5.796, 7.509], [0.02, 0.588, 7.513], [-0.019, 5.814, 7.512], [-3.238, 5.167, 8.974], [3.24, 5.121, 9.345], [-0.072, 5.139, 9.349], [0.076, 10.366, 9.349], [-0.053, 8.385, 9.42], [0.06, 3.158, 9.421], [3.24, 3.146, 9.441], [-3.235, 3.215, 9.3], [-1.764, 5.682, 10.234], [-4.71, 5.681, 10.238], [1.629, 7.8, 10.195], [1.582, 5.818, 10.202], [4.898, 5.816, 10.203], [-1.623, 2.573, 10.197], [-1.63, 7.669, 10.35], [1.635, 2.442, 10.354], [-3.231, 5.003, 11.797], [1.532, 5.537, 12.094], [4.941, 5.532, 12.096], [1.901, 8.434, 12.101], [-1.889, 3.207, 12.1], [-1.632, 7.768, 12.375], [1.639, 2.532, 12.382], [-5.079, 6.19, 14.083], [-1.385, 6.193, 14.095], [0.167, 8.538, 13.348], [-0.16, 3.313, 13.355], [3.242, 3.434, 13.579], [3.242, 7.396, 13.704], [1.054, 5.59, 14.42], [5.434, 5.591, 14.423], [-3.23, 4.803, 14.898], [1.09, 7.522, 15.898], [-1.091, 2.305, 15.895], [-5.606, 5.322, 16.682], [-0.86, 5.334, 16.699], [3.234, 5.312, 16.559], [-3.237, 7.04, 15.889], [-1.205, 8.427, 16.131], [-3.242, 3.121, 16.644], [1.207, 3.192, 16.146], [-3.232, 4.759, 18.418], [1.142, 4.432, 18.518], [5.348, 4.432, 18.502], [3.248, 5.491, 19.3], [0.954, 0.09, 19.525], [-0.947, 5.288, 19.558], [-1.094, 2.408, 18.837], [3.244, 2.457, 18.896], [1.095, 7.65, 18.863], [-3.252, 5.092, 21.211], [1.399, 5.116, 21.425], [5.11, 5.09, 21.42], [-1.059, 7.194, 21.068], [3.253, 7.379, 20.87], [1.083, 1.978, 21.052], [-1.047, 3.123, 21.576], [3.25, 2.682, 22.191], [1.073, 8.323, 21.636]]}, "structure_relaxed_in_r2scan": {"lattice_angstrom": [[6.478, 5.226, 0.0], [-6.478, 5.226, 0.0], [0.046, -0.355, 40.347]], "species": ["Cu", "Cu", "Cu", "Y", "Y", "Y", "Cu", "Cu", "Cu", "Cu", "Zn", "Zn", "Cu", "Cu", "Zn", "Zn", "Y", "Y", "O", "O", "O", "O", "Y", "Y", "Y", "O", "O", "O", "Zn", "O", "Zn", "Zn", "Zn", "O", "O", "Zn", "O", "O", "Zn", "Zn", "Zn", "O", "Zn", "Zn", "Zn", "Zn", "O", "O", "O", "O", "O", "O", "O", "Zn", "Zn", "Zn", "Zn", "Zn", "O", "Zn", "O", "Zn", "O", "Zn", "O", "Zn", "O", "Zn", "O", "Zn", "O", "Zn", "O", "Zn", "O", "Zn", "O", "Zn", "O", "Zn", "O", "Zn", "O", "Zn", "O", "Zn", "O", "Zn", "O", "Zn", "O", "Zn", "O", "Zn", "O", "Zn", "O", "Zn", "O", "Zn", "O", "Zn", "O", "Zn", "O", "Zn", "O", "Zn", "O", "Zn", "O", "Zn", "O", "Zn", "O", "Zn", "O", "Zn", "O", "Zn", "O", "Zn", "Zn", "Zn", "Zn", "O", "O", "O", "O", "O", "Zn", "Zn", "Zn", "Zn", "O", "O", "O", "Zn", "Zn", "Zn", "Zn", "O", "O", "O", "O", "O", "O", "Zn", "O", "O", "Zn", "Zn", "Zn", "Y", "Zn", "Zn", "O", "O", "O", "O", "Zn", "Zn", "Y", "Y", "Y", "Y", "Cu", "Cu", "Cu", "Cu", "Cu", "Y", "Y", "Y", "Cu", "Cu", "Cu", "Cu", "Cu", "Cu", "Cu", "Cu", "Cu", "Cu", "Y", "Y", "Y", "Y", "Y", "Y", "Cu", "Cu", "Cu", "Cu", "Cu", "Cu"], "cartesian_positions_angstrom": [[-5.495, 5.562, -17.527], [-1.109, 5.533, -17.503], [3.195, 4.957, -16.574], [0.731, 3.001, -16.452], [-3.258, 3.065, -16.575], [-0.836, 8.153, -16.4], [5.275, 6.008, -15.826], [1.132, 6.03, -15.772], [-3.261, 6.26, -16.123], [-1.079, 5.155, -15.234], [-5.442, 5.268, -15.218], [3.178, 3.198, -14.783], [-1.243, 2.869, -14.423], [1.232, 8.169, -14.416], [0.829, 4.201, -13.802], [-0.931, 9.386, -13.776], [3.218, 6.034, -13.642], [-3.171, 4.833, -13.351], [1.615, 5.482, -12.169], [4.835, 5.475, -12.169], [-4.635, 6.005, -12.063], [-1.814, 6.021, -12.037], [0.183, 7.066, -12.003], [-0.177, 1.808, -12.0], [-3.24, 7.756, -11.899], [-1.456, 3.005, -10.436], [1.456, 8.23, -10.426], [1.684, 2.999, -10.311], [-4.83, 4.967, -10.341], [-1.689, 8.226, -10.301], [-1.637, 4.97, -10.318], [4.81, 4.973, -10.234], [1.658, 4.975, -10.241], [0.009, 0.529, -9.507], [-0.006, 5.75, -9.481], [3.239, 7.697, -9.54], [3.234, 5.72, -9.371], [-3.24, 5.639, -9.361], [-0.035, 7.734, -9.177], [0.033, 2.512, -9.181], [-3.242, 7.572, -9.063], [-3.238, 3.113, -7.631], [0.006, 10.426, -7.499], [-0.006, 5.197, -7.486], [-3.24, 5.074, -7.44], [3.237, 5.206, -7.447], [-0.012, 8.449, -7.429], [0.012, 3.22, -7.431], [3.237, 3.217, -7.393], [-1.63, 5.814, -6.577], [-4.851, 5.813, -6.58], [4.877, 5.829, -6.575], [1.602, 5.831, -6.569], [1.658, 7.805, -6.542], [-1.658, 2.578, -6.542], [-1.615, 7.79, -6.457], [1.613, 2.562, -6.456], [1.618, 5.239, -4.66], [1.618, 3.26, -4.654], [-1.617, 5.218, -4.656], [-1.626, 3.239, -4.704], [4.86, 5.24, -4.662], [-1.618, 8.487, -4.654], [-4.861, 5.218, -4.657], [1.626, 8.466, -4.704], [0.0, 2.62, -3.74], [0.0, 0.64, -3.74], [-3.239, 2.62, -3.74], [3.239, 5.866, -3.74], [3.239, 2.62, -3.74], [-3.239, 5.866, -3.74], [0.0, 7.846, -3.74], [0.0, 5.866, -3.74], [3.239, 5.233, -1.87], [3.239, 3.253, -1.87], [0.0, 5.233, -1.87], [0.0, 3.253, -1.87], [0.0, 0.008, -1.87], [0.0, 8.479, -1.87], [-3.239, 5.233, -1.87], [-3.239, 3.253, -1.87], [1.619, 2.62, -0.935], [-4.858, 5.866, -0.935], [-1.619, 2.62, -0.935], [4.858, 5.866, -0.935], [-1.619, 7.846, -0.935], [-1.619, 5.866, -0.935], [1.619, 7.846, -0.935], [1.619, 5.866, -0.935], [4.858, 5.233, 0.935], [-1.619, 8.479, 0.935], [1.619, 5.233, 0.935], [1.619, 3.253, 0.935], [-4.858, 5.233, 0.935], [1.619, 8.479, 0.935], [-1.619, 5.233, 0.935], [-1.619, 3.253, 0.935], [3.239, 2.62, 1.87], [-3.239, 5.866, 1.87], [0.0, 2.62, 1.87], [0.0, 0.64, 1.87], [0.0, 7.846, 1.87], [0.0, 5.866, 1.87], [-3.239, 2.62, 1.87], [3.239, 5.866, 1.87], [0.0, 0.008, 3.74], [0.0, 8.479, 3.74], [3.239, 5.233, 3.74], [3.239, 3.253, 3.74], [-3.239, 5.233, 3.74], [-3.239, 3.253, 3.74], [0.0, 5.233, 3.74], [0.0, 3.253, 3.74], [-1.621, 7.855, 4.673], [-1.611, 5.876, 4.643], [1.621, 2.63, 4.672], [-4.866, 5.876, 4.643], [1.614, 7.834, 4.658], [1.619, 5.857, 4.692], [-1.614, 2.608, 4.658], [4.858, 5.856, 4.692], [-4.907, 5.192, 6.462], [-1.571, 5.192, 6.463], [4.875, 5.215, 6.548], [1.602, 5.216, 6.548], [-1.61, 8.465, 6.567], [1.61, 3.239, 6.566], [-1.598, 3.213, 6.564], [1.598, 8.439, 6.564], [-3.239, 5.905, 7.25], [-3.239, 7.873, 7.489], [3.239, 7.76, 7.41], [-0.021, 7.797, 7.504], [0.022, 2.572, 7.504], [3.238, 5.795, 7.497], [0.023, 0.592, 7.51], [-0.023, 5.817, 7.51], [-3.24, 5.181, 8.97], [3.238, 5.126, 9.348], [-0.07, 5.148, 9.366], [0.071, 10.374, 9.366], [-0.065, 8.392, 9.429], [0.065, 3.165, 9.429], [3.238, 3.15, 9.443], [-3.238, 3.227, 9.29], [-1.771, 5.687, 10.223], [-4.707, 5.687, 10.226], [1.628, 7.808, 10.199], [1.583, 5.838, 10.192], [4.894, 5.837, 10.192], [-1.628, 2.583, 10.2], [-1.637, 7.666, 10.377], [1.637, 2.44, 10.379], [-3.236, 5.006, 11.804], [1.6, 5.526, 12.089], [4.873, 5.526, 12.088], [1.891, 8.44, 12.082], [-1.889, 3.214, 12.083], [-1.652, 7.733, 12.392], [1.649, 2.51, 12.394], [-5.086, 6.192, 14.072], [-1.39, 6.194, 14.08], [0.165, 8.535, 13.346], [-0.167, 3.312, 13.352], [3.24, 3.443, 13.612], [3.237, 7.412, 13.719], [1.05, 5.609, 14.411], [5.425, 5.606, 14.409], [-3.236, 4.811, 14.891], [1.096, 7.489, 15.943], [-1.099, 2.258, 15.938], [-5.611, 5.261, 16.647], [-0.858, 5.263, 16.656], [3.231, 5.314, 16.603], [-3.237, 7.029, 15.932], [-1.209, 8.393, 16.166], [-3.239, 3.122, 16.665], [1.207, 3.162, 16.172], [-3.238, 4.829, 18.361], [1.131, 4.49, 18.535], [5.347, 4.506, 18.515], [3.239, 5.515, 19.329], [0.969, 0.162, 19.478], [-0.967, 5.373, 19.491], [-1.061, 2.442, 18.882], [3.247, 2.471, 18.883], [1.061, 7.683, 18.903], [-3.245, 5.065, 21.149], [1.345, 5.098, 21.423], [5.14, 5.059, 21.409], [-1.077, 7.189, 21.118], [3.246, 7.374, 20.902], [1.091, 1.986, 21.092], [-1.051, 3.061, 21.632], [3.244, 2.686, 22.184], [1.066, 8.276, 21.669]]}}], "notes_on_the_results": {"notes": ["in cell 1 one or more of the contact's atoms have at least four O neighbours, as in their oxide, which the mixed layer's thickness can miss; the barrier is that of this reacted interface", "at electron barriers under 0.37 eV the Fermi level is inside r²SCAN's own conduction band, whose electrons may hold the barrier up", "in its cell the two crystals have mixed, so the interface isn't abrupt: the barrier there is that of the mixed layer found, and not of the contact's own crystal and face, and the interface energy includes the heat of that reaction, as far as this thin cell and short search let it go", "the search could add or remove atoms at the chemical potentials given, as if from a reservoir, and the interface energy includes what that gained; had the two crystals been their only source, with pure elements left over, the same cells would give −1.14 J/m², or less if those elements reacted in turn"]}, "run_times": ["structure search with the learned potential PET-MAD (196 atoms): 1,158 s on 16 vCPUs (AMD EPYC).", "r²SCAN relaxation in our DFT code (196 atoms): 363 s on 16 vCPUs (Intel Xeon).", "r²SCAN single point in our DFT code (196 atoms): 507 s on 60 vCPUs (Intel Xeon)."]}